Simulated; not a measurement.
{"formula": "GaSe", "space_group": "P6_3mc", "property": "point defect", "of": {"defect": "As on Se's site", "site": ["Se", "2b", "1/3", "2/3", 0.6116]}, "method": {"name": "HSE06 supercell at one k-point, with the atoms held where r²SCAN+rVV10 left them after a search in PBEsol, and corrected for its size", "program": "VASP 6.6.1, with our DFT code for the band gap and the permittivities, and pydefect 0.10.1 for the correction"}, "notes": ["Only the nearest neighbours are listed, so longer bonds may be left out.", "The remaining notes are on the crystal's structure and ground state.", "The gap in r²SCAN+rVV10 is typically 20 to 30% too narrow, by our tests."], "caution": "Some of these results are doubtful; see the notes after them.", "values": {"host_band_gap_eV": 1.86, "stable_charges": [0, -1], "transition_levels": [{"charges": "0/-1", "above_valence_band_eV": null, "below_conduction_band_eV": null}]}, "structure": {"cell": {"a": 3.755, "c": 32.175}, "sites": [["Ga", "2a", 0, 0, 0], ["Ga", "2a", 0, 0, 0.0756], ["Ga", "2b", "1/3", "2/3", 0.2496], ["Ga", "2b", "1/3", "2/3", 0.3252], ["Se", "2a", 0, 0, 0.2137], ["Se", "2a", 0, 0, 0.3612], ["Se", "2b", "1/3", "2/3", 0.464], ["Se", "2b", "1/3", "2/3", 0.6116]], "relaxed_in": "r²SCAN+rVV10", "starting_structure": "a measured one from the Crystallography Open Database"}, "ground_state": {"method": "r²SCAN+rVV10", "program": "our DFT code", "energy_above_hull_meV_per_atom": 0, "magnetic_order": "none"}, "notes_on_the_results": {"notes": ["Charges from +1 to −1 were calculated, in a supercell of 144 atoms whose images lie 11.3 Å apart. There, at one mean-value k-point, away from Γ, VASP relaxed ten defect structures with PBEsol, and then, with r²SCAN+rVV10, the best at each charge that the defect held. A relaxation stops, often at its first step in the second functional, once it is predicted to gain under 4 meV more in the first or 8 meV in the second, and that gain is counted. One that runs out of steps may have up to 50 meV left. The size correction (after Kumagai and Oba) uses a static permittivity taken as 6.0 to 10.3 by axis. In our DFT code's perturbation theory with r²SCAN a polar vibration is too near zero in frequency to fix the permittivity, and that vibration is taken as real and very soft. Of three sites it is on the one that is lowest at a charge of −1, by 0.02 and 0.02 eV in PBEsol. Its other charges were started only there, and on another site its levels may differ. Of the four sites that Se has, only three were calculated.", "VASP then ran HSE06 on two of the defect's structures and on the perfect cell, with the atoms held. Those are the states that were stable in r²SCAN or might become so, and the hybrid hasn't tested any other charge. The valence-band top is the perfect cell's highest level, moved by r²SCAN's step from its k-point to the true top, and the gap of 1.9 eV is HSE06's by our DFT code.", "A carrier that is widely spread in r²SCAN isn't shown to be localised in the hybrid. In so small a cell its exchange with itself and the size correction then make its level too deep, so that isn't settled. In our tests such acceptors came out 0.15 to 0.35 eV deeper than measured.", "As the Fermi level rises through the gap, the defect's charge goes from 0 to −1. (0/−1) isn't settled, and came out 0.24 eV above the valence-band top and 1.62 eV below the conduction-band bottom. No positive state was found to be stable in the gap.", "Counting from the valence-band top, the study from r²SCAN+rVV10's energies, in the same gap, has (0/−1) at 0.08 eV.", "At a charge of −1, it has 3 Ga at 2.41 Å, where Se had 3 Ga at 2.46 Å. At a charge of 0, with one unpaired electron, it has 3 Ga at 2.40 Å, where Se had 3 Ga at 2.46 Å."], "on_the_method": {"known_error": "Only two deep acceptors' levels were checked, which were 0.06 and 0.13 eV deeper than measured."}}, "run_times": {"this_property": ["Our DFT code, r²SCAN single point, 2 runs (16 atoms): 11 s (36 k-points) and 18 s (200 k-points) on 4 vCPUs (AMD EPYC).", "Our DFT code, r²SCAN single point with band energies, 2 runs (16 atoms, 36 k-points): 21 s (bands at 42 k-points) and 29 s (bands at 3 k-points) on 4 vCPUs.", "Our DFT code, HSE06 single point with band energies (16 atoms, 49 k-points, bands at 3 k-points): 3.7 min on 16 vCPUs (Intel Xeon).", "Our DFT code, r²SCAN single point with band energies (16 atoms, 64 k-points, bands at 4 k-points): 18 s on 4 vCPUs (Intel Xeon 6975P-C).", "Our DFT code, r²SCAN DFPT Γ-point phonons, permittivity and Born charges with their ground state (16 atoms, 64 k-points, 288-point k-mesh for the density and further k-points of its own for the field's response): 3.0 min on 16 vCPUs (AMD EPYC).", "pydefect, finite-size charge corrections, 11 runs: 3 to 5 s each on 4 vCPUs, summing to 43 s.", "Its runs, timed or not, include those on the perfect crystal, and the semilocal search for the defect's structures."]}}